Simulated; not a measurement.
{"formula": "ZrSnO4", "space_group": "I4_1/a", "property": "band gap", "method": {"name": "HSE06, without phonons or spin–orbit coupling, but for the values that name the coupling", "program": "dft"}, "notes": ["The change that spin–orbit coupling makes to the gap is from HSE06 made self-consistent with it."], "caution": "The crystal's structure or ground state is in some doubt; see the notes after the results.", "values": {"band_gap_eV": 4.99, "gap_type": "direct", "valence_top_at": "Γ", "conduction_bottom_at": "Γ", "least_direct_gap_eV": 4.99, "band_gap_with_spin_orbit_eV": 4.99, "least_direct_gap_with_spin_orbit_eV": 4.99}, "structure": {"origin_choice": 2, "cell": {"a": 5.088, "c": 10.625}, "sites": [["Zr", "4a", 0, 0.25, 0.125], ["Sn", "4b", 0, 0.25, 0.625], ["O", "16f", 0.2078, 0.0178, 0.2833]], "relaxed_in": "r²SCAN", "starting_structure": "a calculated one from the Open Quantum Materials Database"}, "ground_state": {"method": "r²SCAN", "program": "dft", "energy_above_hull_meV_per_atom": 82, "band_gap_eV": 3.95, "band_gap_with_spin_orbit_eV": 3.95, "magnetic_order": "none"}, "notes_on_the_results": {"notes": ["The remaining notes are on the crystal's structure and ground state.", "Another structure of this formula, one from Alexandria in space group Cmmm, lies 41 meV per atom below the crystal."], "on_the_method": {"known_error": "In our tests on crystals other than halides to which it gave 4 to 6 eV, HSE06 missed 14 measured band gaps by 0.4 eV on average, nearly always too narrow, and 28 edges of absorption by as much, either way."}}, "run_times": {"this_property": ["HSE06 single point with band energies (12 atoms, 4×4×4 k-mesh, bands at 1 k-point): 16 s on 16 vCPUs (AMD EPYC).", "HSE06 single point (12 atoms, 32 k-points): 7 s on 16 vCPUs (AMD EPYC).", "HSE06+SOC single point (12 atoms, 32 k-points): 30 s on 16 vCPUs (AMD EPYC).", "Together these used 14 vCPU-minutes."]}}